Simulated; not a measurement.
{"property": "binding of a point defect to a dislocation", "host": "InP", "host_structure": "zinc-blende", "dislocation": "90° Shockley partial", "burgers_vector": "1/6⟨112⟩, 2.41 Å long", "line": "⟨110⟩", "glide_plane": "{111}", "core": "P core", "form": "glide set, with the double-period reconstruction", "defect": "Mn in place of In", "series": ["Substitutes for In, and its vacancy, at the 90° Shockley partial (P core; double period) in InP, by defect", "Mn in place of In at the dislocations of InP, by dislocation"], "definition": "The defect's energy in the perfect crystal less that at its best place found at the core, each over the same cell without it, so that a positive value means attraction. The defect is defined by the atoms added and removed, and may take any shape. The main value has the Fermi level at the middle of each method's own gap, and on each side the charge that HSE06 makes stable there, among those found. The cores' own bands keep their filling.", "cell": "A periodic cell of 576 atoms, 16.7 Å long along the line, has two straight dislocations of opposite sign, joined by a ribbon of intrinsic stacking fault. Each lies 20 Å from the nearest other, and the cell was strained to cancel its mean stress, except along the line. The two cores are chemically unlike, and can carry opposite charges, which shifts each one's electrostatic potential. One dislocation takes the defect.", "method": "Plane-wave PAW DFT in our DFT code, at 0 K, with no vibrations or spin–orbit coupling. Every run has a cutoff of 330 eV (the middle of its fade, and below the program's default for many elements) and Gaussian smearing of 0.01 eV. r²SCAN relaxed the structures, at its own lattice. The values in HSE06 and a dielectric-dependent r²SCAN hybrid (10.3% exact exchange, which is 1/ε∞ in r²SCAN) are single points on those. Each supercell's energy follows our DFT code's search for lower electronic states, magnetic ones included. The reference is a perfect supercell of 576 atoms with the same length along the line. Forces are under 0.02 eV/Å, at the k-point (¼, ¼, ¼). Charged cells have Kumagai and Oba's correction, with r²SCAN's static permittivity (a mean of 12.7), and the two cells are aligned by the potential at the atoms farthest from the cores. A charge counts only where our own test finds its carriers bound to the defect, and not spread through the cell or along a core. A carrier that only a hybrid's own relaxation would trap is missed.", "search": "At the core the learned potential PET-OMat made 65 relaxations, from unlike sites and from random leaps. At each charge of the main search another learned potential relaxed 45 starts. DFT relaxed 10 structures: the lowest of those and some sites picked for their strain or bonding, and at other charges its own lowest. The perfect crystal was searched likewise, with 5 in DFT.", "known_errors": "This kind of calculation missed its small check against measurements. In Si, r²SCAN binds neutral O 44% and neutral B 90% more strongly than measured, and neutral Au 53% more weakly, though measurements average over sites. A weaker check of sites, mostly against images of nitride alloys, passed with 9 of 10: in eight cases in GaN, AlN and diamond (four from one experiment) r²SCAN puts the solute on the observed side of the core, as its size alone would, and in GaN it picks the dislocation that gathers more Al, but not the one that gathers more Mg. Binding energies in other hosts, and the charge levels, are unchecked. In 15 repeats, a cell with 1.8 times the atoms changed r²SCAN's binding by 0.025 eV (3%) on average, and by up to 0.08 eV (20%) for a charged dopant in GaAs. In 5, a longer line changed it by 0.016 eV (1%) on average. In 29 random cases, two searches from different seeds, one twice as wide and neither with exchanges of atoms, gave main values within 0.05 eV in 25. For a vacancy and an interstitial in SiC they differed by 0.6 and 0.7 eV (19 and 66%). In 6 cases the energy at some charge differed by over 0.1 eV, so the other charges and the levels are less sure. On 67 bindings in 14 semiconductors, r²SCAN in VASP differed by 0.024 eV (2%) on average, and at most by 0.18 eV (43%), for Cu in InP. That leaves out five in which VASP ended in another spin state, and those in which it gave no value. In 58 tests of r²SCAN, PBEsol and RPBE on small cells, these settings gave forces within 0.5% of those at 600 eV with the default cores.", "doubts": ["A charged defect's binding here includes the electrostatic potential of a charged line, which depends on the distance to the other core, and in a real crystal on its screening."], "charge": {"at_the_core": -1, "in_the_perfect_crystal": -1}, "binding_energy_eV": {"r²SCAN": 0.52, "HSE06": 0.59, "dielectric-dependent r²SCAN hybrid": 0.56}, "agreement": "All find attraction. They span 0.07 eV, or 13% of their mean size.", "by_charge": {"+2": {"r²SCAN at the core": "not calculated", "r²SCAN in the perfect crystal": "leaves holes in a band"}, "+1": {"r²SCAN at the core": "not calculated", "r²SCAN in the perfect crystal": "4 P at 2.42 Å, 3.0 μB"}, "0": {"r²SCAN at the core": "leaves holes in a band", "r²SCAN in the perfect crystal": "4 P at 2.43 Å, 4.0 μB"}, "−1": {"r²SCAN at the core": "4 P at 2.47–2.59 Å, 5.0 μB", "r²SCAN in the perfect crystal": "4 P at 2.46 Å, 5.0 μB", "binding_eV": {"r²SCAN": 0.52, "HSE06": 0.59}}, "−2": {"r²SCAN at the core": "not calculated", "r²SCAN in the perfect crystal": "leaves electrons in a band"}}, "charge_levels": {"about": "Transitions between the charges that count, in eV above the perfect crystal's valence edge, so with no shallow, hydrogen-like ones. HSE06 has only the charges that r²SCAN makes stable in or near its gap, at the core or in the crystal. The core's are given only within the window in which the clean core stays neutral, as judged by the clean array's bands and by opening a bond to trap two carriers. Here it's narrowed by a deeper trap, which separate runs found by relaxing a guest's charged form without the guest.", "r²SCAN": {"crystal's_gap": 1.03, "in_the_perfect_crystal": {"0/−1": 0.17}, "window": [0.49, 0.97], "at_the_core": "none found", "binding_eV_with_the_Fermi_level_at_the_window's_ends": [0.52, 0.52]}, "HSE06": {"crystal's_gap": 1.36, "in_the_perfect_crystal": {"0/−1": 0.11}, "window": [0.55, 1.23], "at_the_core": "none found", "binding_eV_with_the_Fermi_level_at_the_window's_ends": [0.59, 0.59]}}, "structures_in_r²SCAN": {"about": "Of the main states. Atoms are given in Å from the guest, with z along the line, and at the core y normal to {111}. The crystal's nearest neighbours are 2.56 Å apart. A Löwdin charge depends on its basis, and suits only a comparison of the two places.", "clean_core": {"period_ang": 8.35, "in_8.35_ang_of_line": {"rings_of_3_4_5_or_7_atoms": {"5": 4, "7": 8}, "atoms_without_their_four_usual_neighbours": {"P bonded to 3 In and 1 P": 4}}, "shortest_and_longest_bonds_ang": {"In–P": [2.49, 2.71], "P–P": [2.24, 2.24]}, "least_and_greatest_bond_angle_deg": [92, 133]}, "at_the_core": {"ang_from_the_core's_middle": 1.1, "side": "away from the extra half-plane (stretched)", "clean_site's_Voronoi_volume_percent_over_the_crystal's": 4.4, "clean_site's_neighbours": {"P": 4}, "electron's_potential_energy_at_the_clean_site_over_the_far_atoms'_eV": -0.52, "nearest_atoms": "4 P at 2.47–2.59 Å", "ang_off_its_site": 0.05, "host_atoms_that_moved_over_0.3_bonds": 0, "Lowdin_charge_e": 1.09, "moment_added_to_the_cell_muB": 5.0, "guest's_Hirshfeld_moment_muB": 4.41, "charge_correction_eV": 0.05, "atoms": ["Mn 0.00 0.00 0.00", "P -2.18 -0.92 -0.68", "P 1.49 -0.97 -1.73", "P 0.69 2.36 -0.47", "P -0.15 -0.99 2.39", "In -0.48 3.31 1.58", "In -3.49 0.00 1.30", "P 3.60 -1.03 -0.96", "In 0.53 -3.47 1.79", "P -2.21 -1.05 3.26", "P -3.00 2.53 1.48", "In -0.47 3.35 -2.55", "In -3.21 0.00 -2.79", "In 0.80 -3.43 -2.40", "In 1.44 0.02 4.11", "In 1.46 0.03 -4.17", "In -2.75 -3.41 -0.60", "P 0.85 2.51 3.73", "In 3.12 3.31 -0.62"]}, "in_the_perfect_crystal": {"nearest_atoms": "4 P at 2.46 Å", "ang_off_its_site": 0.0, "host_atoms_that_moved_over_0.3_bonds": 0, "Lowdin_charge_e": 1.09, "moment_added_to_the_cell_muB": 5.0, "guest's_Hirshfeld_moment_muB": 4.35, "charge_correction_eV": 0.05, "atoms": ["Mn 0.00 0.00 0.00", "P 1.16 -0.82 -2.01", "P 1.16 -0.82 2.01", "P -2.32 -0.82 0.00", "P 0.00 2.46 0.00", "In -2.41 -3.35 0.00", "In -3.59 -0.02 -2.05", "In -1.18 3.39 -2.05", "In 1.20 -3.35 -2.09", "In 2.36 3.39 0.00", "In 3.56 -0.02 -2.09", "In 1.20 -3.35 2.09", "In -3.59 -0.02 2.05", "In -1.18 3.39 2.05", "In 3.56 -0.02 2.09", "In 0.02 -0.02 -4.13", "In 0.02 -0.02 4.13"]}}, "run_times": ["r²SCAN relaxation of the host alone in the dipole's cell, with a search for lower electronic states, in our DFT code (576 atoms): 53 s on one H100.", "a search of a defect's sites and shapes, with the learned potential PET-OMat, 2 runs (576 atoms): 125 to 149 s each on 16 vCPUs (AMD EPYC, Intel Xeon).", "r²SCAN relaxation of the defect in the dipole's cell, with a search for lower electronic states, in our DFT code, 10 runs (576 atoms): 116 to 201 s each on one H100.", "relaxations with a learned potential, and not DFT, 9 runs (576 atoms): 2 to 8 s each on one shared H100.", "HSE06 single point of the defect in the dipole's cell, with a search for lower electronic states, in our DFT code, 2 runs (576 atoms): 229 to 230 s each on one H100.", "HSE06 single point of the host alone in the dipole's cell, with a search for lower electronic states, in our DFT code (576 atoms): 114 s on one H100.", "r²SCAN relaxation of carriers that the clean core traps, in the dipole's cell, with a search for lower electronic states, in our DFT code (576 atoms): 789 s on one H100.", "r²SCAN relaxation of carriers that the clean core traps, in the dipole's cell, with a search for lower electronic states, in our DFT code (576 atoms): 63 s on one H200.", "HSE06 single point of carriers that the clean core traps, in the dipole's cell, with a search for lower electronic states, in our DFT code (576 atoms): 121 s on one H100.", "dielectric-dependent r²SCAN hybrid single point of the defect in the dipole's cell, with a search for lower electronic states, in our DFT code (576 atoms): 256 s on one H100.", "dielectric-dependent r²SCAN hybrid single point of the host alone in the dipole's cell, with a search for lower electronic states, in our DFT code (576 atoms): 139 s on one H200.", "r²SCAN relaxation of the host alone in the perfect supercell, with a search for lower electronic states, in our DFT code (576 atoms): 46 s on one H100.", "r²SCAN relaxation of the defect in the perfect supercell, with a search for lower electronic states, in our DFT code, 5 runs (576 atoms): 91 to 128 s each on one H100.", "HSE06 single point of the defect in the perfect supercell, with a search for lower electronic states, in our DFT code, 3 runs (576 atoms): 279 to 407 s each on one H100.", "HSE06 single point of the host alone in the perfect supercell, with a search for lower electronic states, in our DFT code (576 atoms): 111 s on one H200.", "dielectric-dependent r²SCAN hybrid single point of the defect in the perfect supercell, with a search for lower electronic states, in our DFT code (576 atoms): 277 s on one H100.", "dielectric-dependent r²SCAN hybrid single point of the host alone in the perfect supercell, with a search for lower electronic states, in our DFT code (576 atoms): 148 s on one H200."]}